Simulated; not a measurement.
{"reaction": "GaF3(NCMe) → GaF3 + MeCN", "what": "Loss of NCMe from (acetonitrile)trifluorogallium as a neutral molecule, in the gas", "ligands": {"NCMe": "acetonitrile"}, "about": "Each species is calculated as one uncharged molecule in vacuum, in its lowest form found, whatever its form in a real solid, liquid or vapour. Molecules are chosen to fill series, and some have never been made.", "series": ["Loss of NCMe from MF3(NCMe) as a neutral molecule, in the gas", "Loss of L from GaF3L as a neutral molecule, in the gas", "Loss of NCMe from Ga(NCMe)Z3 as a neutral molecule, in the gas"], "method": {"program": "The DFT code, in Gaussian basis sets, with all electrons and scalar relativity (X2C).", "structures": "Shapes, conformers and spins were searched with the learned potential OrbMol-v2. The lowest few of each spin were then relaxed in PBE0-D3(BJ), which also gave the harmonic vibrations. That used x2c-TZVPPall on C and H, and the energies' basis on other atoms.", "energies": "Single points on those structures, each with a search for lower electronic states, in x2c-TZVPPall (quadruple zeta from K on) with added diffuse functions, and with no counterpoise correction. Open shells are unrestricted, and so is a singlet where that lowers it. Each species has the spin that is lowest in ωB97M-V, which is the main method. ωB97M(2) is a double hybrid.", "CCSD(T)": "On restricted Hartree–Fock orbitals, in x2c-TZVPPall, plus MP2's change on going to x2c-QZVPPall with added diffuse functions. Hf to Hg instead have cc-pwCVTZ-PP and cc-pwCVQZ-PP, with core potentials. The valence is correlated, with any shells just under it, and the rest is frozen. It isn't extrapolated to a complete basis.", "thermal_terms": "An ideal gas at 1 bar, of rigid rotors with PBE0-D3(BJ)'s unscaled harmonic vibrations. The entropy of modes under about 100 cm⁻¹ is damped by Grimme's formula. Only one conformer counts, so entropies and free energies of floppy molecules are rough. All the methods share these terms, and the spin–orbit shift.", "charges_and_bond_orders": "Intrinsic charges and spin populations come from the DFT code's own form of intrinsic atomic orbitals, and bond orders are Wiberg–Mayer indices in similar orbitals.", "spin_orbit_coupling": "Only degenerate radicals' first-order lowering is counted, from their PBE0 orbitals, or for a free atom from the DFT code's built-in PBE atom."}, "check_against_measurements": "On 25 measured binding enthalpies of neutral ligands (mostly CO on transition metals, and amines and ethers on group 13), ωB97M-V is off by a mean of 13 kJ/mol (12%), and misses the marks that were set beforehand. Its changes between like molecules are 52% off, and 23 of the 27 clear ones have the right sign. The other methods' mean errors are PBE0-D3(BJ) 14% (a miss), r²SCAN-D4 17% (a miss), ωB97M(2) 27% (a miss), CCSD(T) 9.9% on 18. CCSD(T)'s leaves out 2 cases with a free Cu atom or opposed spins, withheld by a rule made after this check showed that such values can be far off.", "check_of_the_search": "Of 139 random reactions that were searched again, with 2.5 times the effort and other random starts, 0 of 263 species and 2 of 32 saddles came out over 4 kJ/mol lower. The largest fall in a barrier was 41 kJ/mol (13%). The reaction enthalpies moved by a mean of 0.1 kJ/mol (0.04%). That leaves out 1 whose repeat hadn't ended.", "products_less_reactants": {"enthalpy_at_298_K_kJ_per_mol": {"ωB97M-V": 109.6, "PBE0-D3(BJ)": 110.2, "r²SCAN-D4": 114.4, "ωB97M(2)": 110.5, "CCSD(T)": 113.0}, "agreement": "The 5 values agree on its sign. They span 5 kJ/mol, or 4% of ωB97M-V's.", "its_parts_kJ_per_mol": {"ωB97M-V electronic energy": 115.3, "spin–orbit shift": 0.0, "PBE0-D3(BJ) zero-point energy": -4.4, "heating to 298 K": -1.2}, "PBE0-D3(BJ)_entropy_at_298_K_J_per_mol_K": 131, "ωB97M-V_Gibbs_energy_at_1_bar_kJ_per_mol": {"298 K": 70, "500 K": 42, "700 K": 13}, "D3(BJ)_dispersion's_part_of_PBE0's_value_kJ_per_mol": 5.2}, "the_broken_bond_in_PBE0-D3(BJ)": {"ligand": "NCMe", "distances_Å": {"Ga–N": 2.044}, "bond_order": 0.43, "relaxed_force_constant_N_per_m": 110, "ligand's_intrinsic_charge_e": 0.28, "ligand's_Bader_charge_e": 0.12, "electronic_energy_to_part_the_unrelaxed_fragments_kJ_per_mol": 141, "their_relaxation_afterwards_kJ_per_mol": {"the rest": -25, "the ligand": -1}}, "ceilings_on_the_rate": {"method": "A rough ceiling, as no path was searched: the equilibrium constant, times the rate at which the two products would rejoin if every collision of hard spheres 5 Å across did so, and at most kT/h. A barrier to rejoining, a change of spin or the need to line up makes the real rate lower, perhaps by powers of ten. It's the forward rate alone, in the high-pressure limit, so a small molecule at a reactor's pressure can be far slower, and a surface far faster. The rates aren't checked against measurements, and an error of 10 kJ/mol changes one 8-fold at 300 °C. The methods share their entropies, whose error can be tenfold too, and isn't in the spread.", "200 °C": {"log10_of_the_rate_per_s": {"ωB97M-V": 4.8, "PBE0-D3(BJ)": 4.8, "r²SCAN-D4": 4.3, "ωB97M(2)": 4.7, "CCSD(T)": 4.5}, "spread_across_methods_in_powers_of_ten": 0.5, "in_ωB97M-V": {"set_by": "the products' parting", "ΔH_kJ_per_mol": 107, "log10_of_the_prefactor_of_exp(−ΔH/RT)_per_s": 16.6}}, "300 °C": {"log10_of_the_rate_per_s": {"ωB97M-V": 7.0, "PBE0-D3(BJ)": 6.9, "r²SCAN-D4": 6.5, "ωB97M(2)": 6.9, "CCSD(T)": 6.7}, "spread_across_methods_in_powers_of_ten": 0.4, "in_ωB97M-V": {"set_by": "the products' parting", "ΔH_kJ_per_mol": 105, "log10_of_the_prefactor_of_exp(−ΔH/RT)_per_s": 16.6}}, "400 °C": {"log10_of_the_rate_per_s": {"ωB97M-V": 8.4, "PBE0-D3(BJ)": 8.4, "r²SCAN-D4": 8.1, "ωB97M(2)": 8.4, "CCSD(T)": 8.2}, "spread_across_methods_in_powers_of_ten": 0.4, "in_ωB97M-V": {"set_by": "the products' parting", "ΔH_kJ_per_mol": 104, "log10_of_the_prefactor_of_exp(−ΔH/RT)_per_s": 16.5}}}, "species": [{"species": "GaF3(NCMe)", "name": "(acetonitrile)trifluorogallium", "formula": "C2H3F3GaN", "spin": "singlet", "starts_relaxed": {"by the learned potential": 40, "by DFT, until clearly higher": 1}, "in_PBE0-D3(BJ)": {"bonds_to_the_centre": [{"ligand": "F", "count": 3, "distances_Å": {"Ga–F": 1.742}, "bond_order": 0.66, "relaxed_force_constant_N_per_m": 409, "ligand's_intrinsic_charge_e": -0.58}, {"ligand": "NCMe", "count": 1, "distances_Å": {"Ga–N": 2.044}, "bond_order": 0.43, "relaxed_force_constant_N_per_m": 110, "ligand's_intrinsic_charge_e": 0.28}], "angles_degrees": {"F–Ga–F": [117], "F–Ga–N": [100, 101]}, "centre's_charge_e": {"intrinsic": 1.47, "Bader": 2.09}, "dipole_moment_D": 9.9, "highest_filled_level_eV": -10.16, "orbital_gap_eV": 8.85, "zero_point_energy_kJ_per_mol": 140.1, "entropy_at_298_K_J_per_mol_K": 403, "strongest_harmonic_infrared_bands_[cm⁻¹,km/mol]": [[206, 120], [262, 67], [705, 227], [1452, 29], [2457, 134]], "atoms_Å": "Ga 0.000 0.000 0.000; F 1.194 1.041 -0.726; F -0.182 0.104 1.730; F -1.442 -0.306 -0.928; C 2.125 -4.090 -0.378; C 1.463 -2.817 -0.261; N 0.938 -1.808 -0.168; H 3.157 -3.935 -0.693; H 1.607 -4.702 -1.117; H 2.111 -4.596 0.588"}}, {"species": "GaF3", "name": "gallium trifluoride", "formula": "F3Ga", "spin": "singlet", "starts_relaxed": {"by the learned potential": 16, "by DFT, until clearly higher": 3}, "in_PBE0-D3(BJ)": {"bonds_to_the_centre": [{"ligand": "F", "count": 3, "distances_Å": {"Ga–F": 1.715}, "bond_order": 0.74, "relaxed_force_constant_N_per_m": 473, "ligand's_intrinsic_charge_e": -0.54}], "angles_degrees": {"F–Ga–F": [120]}, "centre's_charge_e": {"intrinsic": 1.61, "Bader": 2.08}, "dipole_moment_D": 0.01, "highest_filled_level_eV": -11.87, "orbital_gap_eV": 9.35, "zero_point_energy_kJ_per_mol": 16.5, "entropy_at_298_K_J_per_mol_K": 292, "strongest_harmonic_infrared_bands_[cm⁻¹,km/mol]": [[185, 59], [200, 58], [757, 224]], "atoms_Å": "Ga 0.000 0.000 0.000; F 0.340 1.024 -1.333; F 1.216 -0.320 1.166; F -1.557 -0.701 0.165"}}, {"species": "MeCN", "name": "acetonitrile", "formula": "C2H3N", "smiles": "CC#N", "spin": "singlet"}], "run_times": ["search over shapes, conformers and spins, with the learned potential OrbMol-v2, 3 runs (4 to 10 atoms): 12 to 79 s each on 4 vCPUs (AMD EPYC).", "PBE0-D3(BJ) relaxations and vibrations, in the DFT code, 3 runs (4 to 10 atoms): 22 to 166 s each on 4 vCPUs (AMD EPYC).", "single points in four functionals, with PBE0's charges and bond orders, in the DFT code, 3 runs (4 to 10 atoms): 14 to 85 s each on 4 vCPUs (AMD EPYC).", "CCSD(T) in a triple-zeta basis, and MP2 in a quadruple-zeta one, in the DFT code (10 atoms): 62 s on 16 vCPUs (AMD EPYC).", "CCSD(T) in a triple-zeta basis, and MP2 in a quadruple-zeta one, in the DFT code (4 atoms): 7 s on 8 vCPUs (AMD EPYC).", "CCSD(T) in a triple-zeta basis, and MP2 in a quadruple-zeta one, in the DFT code (6 atoms): 6 s on 4 vCPUs (AMD EPYC).", "PBE0-D3(BJ) single points of the two unrelaxed fragments, in the DFT code (4 atoms): 8 s on 4 vCPUs (AMD EPYC)."]}